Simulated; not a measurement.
{"formula": "ScMnRu2", "space_group": "P4/mmm", "property": "plasma frequency and Fermi velocity", "method": {"name": "r²SCAN", "program": "The DFT code and BoltzTraP2 26.3.1", "known_error": "In our tests on 28 metals, its plasma frequencies missed the measured ones by 13% in the median and were mostly too high, most of all in the magnets Fe and FeSn, at 1.7 and 2.6 times the measured."}, "notes": ["BoltzTraP2 interpolated the bands from 315 irreducible k-points. The sums over the Fermi surface are at 300 K, without spin–orbit coupling. The plasma frequency is Drude's, unscreened. All electrons are taken to have one mean free path λ, which isn't calculated. Correlations that make electrons heavier are left out.", "These are the figures of the magnetic order that is given, and can change much with that order.", "The remaining notes are on the crystal's structure and ground state.", "r²SCAN can give a metal moments that are too large, or that the real one lacks, and can choose the wrong order."], "caution": "The crystal's structure or ground state is in some doubt; see the notes after the results.", "values": {"plasma_frequency_eV": 5.92, "rms_fermi_velocity_1e5_m_per_s": 5.38, "resistivity_times_mean_free_path_1e-16_ohm_m2": 8.14, "lowest_plasma_frequency_eV": 5.77, "highest_plasma_frequency_eV": 6.21, "resistivity_times_mean_free_path_along_best_axis_1e-16_ohm_m2": 7.35, "resistivity_times_mean_free_path_along_worst_axis_1e-16_ohm_m2": 8.61, "spin_polarisation_of_current_percent": -5}, "structure": {"cell": {"a": 4.341, "c": 3.139}, "sites": [["Sc", "1a", 0, 0, 0], ["Mn", "1c", 0.5, 0.5, 0], ["Ru", "2e", 0, 0.5, 0.5]], "relaxed_in": "r²SCAN", "starting_structure": "a calculated one from the Alexandria database"}, "ground_state": {"method": "r²SCAN", "program": "dft", "energy_above_hull_meV_per_atom": 19, "magnetic_order": "ferromagnetic", "kind_of_order_is_decided_in_this_method": false}, "notes_on_the_results": {"notes": ["The plasma frequency is 5.77 eV in the ab plane and 6.21 along c, with a root mean square of 5.92.", "The resistivity times λ is 8.61 × 10⁻¹⁶ Ω m² in the ab plane and 7.35 along c, with a harmonic mean of 8.14.", "The mean plasma frequency is 4.08 eV for the majority spin and 4.29 eV for the minority spin, which add in squares. In these sums the two spins have 0.44 and 0.25 states per eV and atom, with root-mean-square velocities of 4.65 and 6.46 × 10⁵ m/s. With one relaxation time, the current's spin polarisation is 5%, in favour of the minority spin.", "The remaining notes are on the crystal's structure and ground state.", "The magnetic order is undecided, since the lowest states are too close to rank with confidence."]}, "run_times": {"this_property": ["r²SCAN single point with band energies, 3 runs (4 atoms, 4,096 k-points, spin-polarised): from 7 s (bands at 135 k-points) to 17 s (bands at 320 k-points) on 16 vCPUs (AMD EPYC), summing to 32 s.", "BoltzTraP2, band interpolation and Boltzmann transport, 2 runs (4 atoms, 11 bands): 14 s (135 irreducible k-points) and 14 s (315 irreducible k-points) on 4 vCPUs (AMD EPYC).", "Together these used 10 vCPU-minutes."]}}